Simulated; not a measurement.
{"formula": "C15H13Cl2NO2", "space_group": "P-1", "property": "relaxed structure and formation energy", "method": {"name": "r²SCAN+rVV10", "program": "dft", "known_error": "On molecular and organic crystals with hydrogen in our tests, none with a Hubbard U, it put 14 formation energies 0.1 eV per atom below their measured enthalpies, and made volumes 5% too small, on average. Its competing phases and elements may have used any of our builds. Put on one zero, their energies agreed within 0.13 meV per atom in nine of ten, but about one magnetic run in fifty ended in another state."}, "notes": ["The hull is built from a list of measured and predicted phases of these elements, in the same method. Most of those were relaxed by a learned potential and then loosely by DFT, which in a few left the potential's cell as it was.", "The formation energy leaves out zero-point energy, which matters with so much hydrogen, and in our tests those of compounds rich in N–H bonds lay 0.06 to 0.19 eV per atom below their measured enthalpies.", "The cohesive energy is relative to free atoms, and not to free molecules.", "An organic compound can lie far above the hull and still keep, since its bonds change only over high barriers.", "The groups are judged by their atoms' distances, and leave out bonds to metals.", "A label such as C1 counts that element's sites, in the structure's order.", "The formation energy is relative to graphite, H₂ molecules, O₂ molecules, N₂ molecules and Cl₂ molecules.", "Our list of phases has no other structure of this formula, so none was compared.", "In a crystal of molecules, the gap in r²SCAN+rVV10 was typically 35 to 45% narrower than by G₀W₀ in our tests."], "values": {"formation_energy_eV_per_atom": -0.165, "energy_above_hull_meV_per_atom": 249, "cohesive_energy_eV_per_atom": 4.99, "band_gap_eV": 3.24, "gap_is_direct": false, "least_direct_gap_eV": 3.28, "density_g_per_cm3": 1.57, "volume_Å3_per_atom": 9.94, "magnetic_order": "none", "covalent_groups_of_non_metals_per_formula_unit": {"C15H13Cl2NO2": 1}, "dimensions_of_bonding": 0, "is_polar": false, "nearest_neighbours_Å": {"H–N": 1.01, "C–H": 1.08, "C–O": 1.21, "C–C": 1.39, "C–N": 1.39, "C–Cl": 1.73}, "neighbours": {"C1": "3 H at 1.09 Å and 1 O at 1.44 Å", "C2 and C9": "2 C at 1.40 to 1.41 Å and 1 N at 1.39 to 1.40 Å", "C3, C7, C8, C10, C13, C14 and C15": "1 H at 1.08 to 1.09 Å and 2 C at 1.39 to 1.40 Å (C–C–C 119 to 122°)", "C4": "2 H at 1.09 Å (109° apart) and 2 C at 1.51 Å (C–C–C 111°)", "C5": "2 O at 1.21 and 1.34 Å (124° apart) and 1 C at 1.51 Å", "C6": "3 C (1 at 1.39, 1 at 1.41 and 1 at 1.51 Å)", "C11 and C12": "2 C at 1.39 to 1.41 Å (122 to 123° apart) and 1 Cl at 1.73 Å", "H1, H2, H3, H4, H5, H6, H8, H9, H10, H11, H12 and H13": "1 C at 1.08 to 1.09 Å", "H7": "1 N at 1.01 Å, facing 1 O at 2.19 Å (N–H···O 150°)", "O1": "2 C at 1.34 and 1.44 Å (116° apart)", "O2": "1 C at 1.21 Å", "N": "1 H at 1.01 Å and 2 C at 1.39 and 1.40 Å (C–N–C 123°)", "Cl1 and Cl2": "1 C at 1.73 Å"}, "lowest_mixture_of_other_formulas": [{"formula": "C", "share_of_atoms": 0.424}, {"formula": "NH4Cl", "space_group": "P-43m", "share_of_atoms": 0.182, "formation_energy_eV_per_atom": -0.706, "structure_is_from": "the Materials Project"}, {"formula": "(H3O)Cl·2H2O", "space_group": "Cc", "share_of_atoms": 0.167, "formation_energy_eV_per_atom": -1.036, "structure_is_from": "the Materials Project"}, {"formula": "CH4", "space_group": "I-43m", "share_of_atoms": 0.151, "formation_energy_eV_per_atom": -0.258, "structure_is_from": "the Materials Project"}, {"formula": "(H3O)Cl", "space_group": "R3m", "share_of_atoms": 0.076, "formation_energy_eV_per_atom": -0.969, "structure_is_from": "the Materials Project"}], "energy_above_that_mixture_meV_per_atom": 249}, "structure": {"cell": {"a": 8.272, "b": 9.43, "c": 10.006, "alpha": 114.32, "beta": 102.26, "gamma": 102}, "sites": [["C", "2i", 0.0315, 0.3658, 0.2723], ["C", "2i", 0.0194, 0.1665, 0.7674], ["C", "2i", 0.0308, 0.9168, 0.1526], ["C", "2i", 0.0432, 0.7976, 0.4743], ["C", "2i", 0.1048, 0.6509, 0.4418], ["C", "2i", 0.0948, 0.8788, 0.3804], ["C", "2i", 0.1938, 0.0375, 0.2148], ["C", "2i", 0.259, -0.0014, 0.4393], ["C", "2i", 0.2963, 0.3538, 0.9788], ["C", "2i", 0.3105, 0.0784, 0.3578], ["C", "2i", 0.3316, 0.5135, 0.099], ["C", "2i", 0.3921, 0.2604, 0.0154], ["C", "2i", 0.4648, 0.5247, 0.72], ["C", "2i", 0.4492, 0.5745, 0.2468], ["C", "2i", 0.492, 0.6817, 0.8362], ["H", "2i", 0.0914, 0.3534, 0.3731], ["H", "2i", 0.0561, 0.1174, 0.9613], ["H", "2i", 0.0897, 0.7361, 0.8042], ["H", "2i", 0.1057, 0.8847, 0.5977], ["H", "2i", 0.0987, 0.2405, 0.5524], ["H", "2i", 0.1246, 0.3719, 0.2109], ["H", "2i", 0.1673, 0.3892, 0.8067], ["H", "2i", 0.2324, 0.0978, 0.1493], ["H", "2i", 0.3462, 0.0296, 0.5524], ["H", "2i", 0.3761, 0.4812, 0.6041], ["H", "2i", 0.4394, 0.1698, 0.4034], ["H", "2i", 0.4229, 0.7588, 0.8125], ["H", "2i", 0.4683, 0.6974, 0.335], ["O", "2i", 0.0162, 0.4868, 0.6796], ["O", "2i", 0.2453, 0.6551, 0.5127], ["N", "2i", 0.1782, 0.2965, 0.8309], ["Cl", "2i", 0.2215, 0.6386, 0.0642], ["Cl", "2i", 0.3695, 0.0683, 0.8704]], "relaxed_in": "r²SCAN+rVV10", "before_relaxation": {"source": "a measured one from the Crystallography Open Database", "space_group": "P-1", "cell": {"a": 8.542, "b": 9.376, "c": 10.503, "alpha": 113.45, "beta": 103.33, "gamma": 104.12}, "sites": [["C", "2i", 0.0059, 0.3536, 0.2447], ["C", "2i", 0.0218, 0.1692, 0.7746], ["C", "2i", 0.0329, 0.919, 0.1528], ["C", "2i", 0.0336, 0.7888, 0.4543], ["C", "2i", 0.0826, 0.6373, 0.422], ["C", "2i", 0.0893, 0.8751, 0.3679], ["C", "2i", 0.1969, 0.0437, 0.2177], ["C", "2i", 0.2547, 0.0001, 0.4301], ["C", "2i", 0.3038, 0.3491, 0.9815], ["C", "2i", 0.31, 0.0835, 0.3558], ["C", "2i", 0.3402, 0.4998, 0.108], ["C", "2i", 0.3968, 0.2512, 0.0017], ["C", "2i", 0.454, 0.554, 0.7379], ["C", "2i", 0.4604, 0.5489, 0.2467], ["C", "2i", 0.4844, 0.7025, 0.8601], ["H", "2i", 0.0052, 0.3168, 0.3179], ["H", "2i", 0.0389, 0.1056, 0.9369], ["H", "2i", 0.082, 0.7317, 0.8499], ["H", "2i", 0.0892, 0.8668, 0.5593], ["H", "2i", 0.09, 0.2462, 0.5733], ["H", "2i", 0.1174, 0.3749, 0.2358], ["H", "2i", 0.177, 0.375, 0.83], ["H", "2i", 0.2304, 0.0994, 0.1698], ["H", "2i", 0.3272, 0.0266, 0.5202], ["H", "2i", 0.3781, 0.5241, 0.6481], ["H", "2i", 0.4177, 0.1623, 0.3965], ["H", "2i", 0.4277, 0.7692, 0.8502], ["H", "2i", 0.4823, 0.6472, 0.326], ["O", "2i", 0.0292, 0.4939, 0.7092], ["O", "2i", 0.2059, 0.6331, 0.501], ["N", "2i", 0.1849, 0.3017, 0.8409], ["Cl", "2i", 0.2313, 0.6296, 0.0934], ["Cl", "2i", 0.3642, 0.0654, 0.8487]]}}, "measured": ["The calculation began from the structure of COD 2212586 (Nawaz et al., Acta Crystallographica E, 2007, doi:10.1107/S1600536807005065)."], "notes_on_the_results": {"notes": ["DFT reaches this structure both by itself and after a learned potential has taken the relaxation's first steps. No distortion of lower symmetry was looked for, except any that an order of spins or orbitals brings, so the crystal may be unstable against one.", "Its volume ends 6% smaller than in the measured structure from which it began. The calculation leaves out thermal and zero-point expansion.", "The strongest bonds, judged by their lengths, form separate C₁₅H₁₃O₂NCl₂ groups, and the shortest contact between those is H–H at 2.22 Å. Between atoms other than H it is C–O at 3.25 Å.", "No moments survive from a start with parallel spins.", "The band gap is indirect, from the zone-boundary point k = (0.5, 0, 0) to the zone-boundary point k = (0, 0, 0.5). The least direct gap lies at the zone-boundary point k = (0, 0, 0.5). Here k is in the reciprocal axes of the conventional cell."]}, "run_times": {"relaxation_and_ground_state": ["The learned potential PET-MAD, first guess at the structure, which DFT may not use (66 atoms): 46 s on 4 vCPUs (Intel Xeon).", "r²SCAN+rVV10 single point, 2 runs (66 atoms, 18 k-points, spin-polarised): 13 to 26 s each on 16 vCPUs.", "r²SCAN+rVV10 relaxation, 6 runs (66 atoms): from 15 s (18 k-points, 2 steps) to 2.2 min (18 k-points, 22 steps) on 16 vCPUs (Intel Xeon), summing to 6.5 min.", "r²SCAN+rVV10 single point with band energies, 2 runs (66 atoms, 18 k-points): 24 s (bands at 29 k-points) and 44 s (bands at 69 k-points) on 16 vCPUs (Intel Xeon).", "Together these used 2.3 vCPU-hours."]}}